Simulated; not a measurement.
{"formula": "WMoSe4", "space_group": "P-6m2", "property": "Seebeck coefficient against doping and temperature", "of": {"carriers": "holes"}, "method": {"name": "Boltzmann equation at a constant relaxation time, on HSE06's bands with spin–orbit coupling, as our own script fitted them to its levels and r²SCAN's", "program": "The DFT code and BoltzTraP2 26.3.1", "known_error": "In our tests on 16 doped crystals with gaps under 1 eV in r²SCAN, it missed 66 measured coefficients by 20 μV/K in the median, and nine in ten by under 70. Our checks add no k-points between the lines that a note describes, so a value can occasionally be off by several times what they show, above all where many bands cross near an edge, as in a supercell."}, "notes": ["Each mass is that of one parabolic band with as many holes and the same conductivity or Seebeck coefficient.", "While one sign of carrier conducts, the coefficient depends on how the relaxation time changes with energy, and not on its length. The second set of values has scattering in proportion to the density of states, which in doped crystals missed measurements by more, nearly always falling short, and sometimes had the wrong sign.", "The highest power factor is sought among the dopings of 10¹⁷ to 10²¹ per cm³ that give the coefficient the carriers' own sign, and leave the Fermi level within 0.5 eV of the gap.", "Doping only moves the Fermi level in the static crystal's bands, which is crude at 10²¹ per cm³. Phonon drag and polarons are left out, and whether the crystal can be so doped or so heated isn't calculated."], "caution": "Some of these results are doubtful; see the notes after them.", "structure": {"cell": {"a": 3.302, "c": 13.122}, "sites": [["W", "1a", 0, 0, 0], ["Mo", "1d", "1/3", "2/3", 0.5], ["Se", "2g", 0, 0, 0.3736], ["Se", "2h", "1/3", "2/3", 0.1269]], "relaxed_in": "r²SCAN+rVV10", "starting_structure": "a calculated one from the Alexandria database"}, "values": {"net_doping_per_cm3": [1e+18, 1e+19, 1e+20, 1e+21], "seebeck_coefficient_microvolt_per_K": {"300 K": [490, 295, 121, 26], "600 K": [578, 380, 191, 58], "900 K": [624, 432, 239, 90]}, "seebeck_coefficient_with_scattering_by_density_of_states_microvolt_per_K": {"300 K": [423, 233, 84, 12], "600 K": [526, 329, 148, 24], "900 K": [578, 382, 192, 39]}, "seebeck_coefficient_by_axis_microvolt_per_K": {"a": {"300 K": [487, 293, 120, 27], "600 K": [578, 381, 192, 57], "900 K": [627, 434, 241, 87]}, "c": {"300 K": [525, 330, 137, -22], "600 K": [573, 374, 171, null], "900 K": [585, 411, 213, 150]}}, "conductivity_over_relaxation_time_1e18_per_ohm_m_s": {"300 K": [0.05, 0.5, 4.5, 28], "600 K": [0.042, 0.42, 3.9, 28], "900 K": [0.037, 0.37, 3.5, 27]}, "conductivity_over_relaxation_time_by_axis_1e18_per_ohm_m_s": {"a": {"300 K": [0.071, 0.7, 6.2, 42], "600 K": [0.059, 0.59, 5.5, 41], "900 K": [0.053, 0.52, 5.0, 40]}, "c": {"300 K": [0.0083, 0.084, 0.95, 1.4], "600 K": [0.008, 0.08, 0.77, 2.2], "900 K": [0.0067, 0.065, 0.61, 3.2]}}, "undoped_seebeck_coefficient_microvolt_per_K": {"600 K": -101, "900 K": -90}, "undoped_seebeck_coefficient_with_scattering_by_density_of_states_microvolt_per_K": {"600 K": 451, "900 K": 354}, "undoped_seebeck_coefficient_by_axis_microvolt_per_K": {"a": {"600 K": 67, "900 K": 28}, "c": {"600 K": -897, "900 K": -672}}, "undoped_conductivity_over_relaxation_time_1e18_per_ohm_m_s": {"600 K": 3.2e-05, "900 K": 0.004}, "undoped_conductivity_over_relaxation_time_by_axis_1e18_per_ohm_m_s": {"a": {"600 K": 4e-05, "900 K": 0.005}, "c": {"600 K": 1.7e-05, "900 K": 0.002}}, "undoped_carriers_of_each_sign_per_cm3": {"600 K": 370000000000000.0, "900 K": 5.2e+16}, "fermi_level_below_the_valence_band_top_eV": {"300 K": [-0.08, -0.02, 0.07, 0.32], "600 K": [-0.22, -0.1, 0.04, 0.31], "900 K": [-0.39, -0.21, -0.01, 0.29]}, "conductivity_mass_in_electron_masses": {"300 K": [0.56, 0.57, 0.63, 1.0], "600 K": [0.67, 0.67, 0.71, 1.0], "900 K": [0.76, 0.76, 0.79, 1.0]}, "seebeck_mass_in_electron_masses": {"300 K": [0.97, 0.98, 0.99, 0.88], "600 K": [0.96, 0.96, 0.96, 0.98], "900 K": [0.96, 0.96, 0.96, 1.1]}, "highest_power_factor_over_relaxation_time_1e10_W_per_m_K2_s": {"300 K": 6.8, "600 K": 15, "900 K": 24}, "doping_at_that_power_factor_per_cm3": {"300 K": 6e+19, "600 K": 1e+20, "900 K": 3e+20}, "seebeck_coefficient_at_that_power_factor_microvolt_per_K": {"300 K": 153, "600 K": 162, "900 K": 155}, "gap_of_these_bands_eV": 1.3}, "ground_state": {"method": "r²SCAN+rVV10", "program": "dft", "energy_above_hull_meV_per_atom": 1, "magnetic_order": "none"}, "notes_on_the_results": {"notes": ["The bands are r²SCAN's, corrected by a fit to HSE06's own levels at 40 k-points. Near the edges the fit misses a point that is left out of it by about 5 meV, on average.", "The bands have a gap of 1.30 eV, against a gap of 0.98 eV in r²SCAN with spin–orbit coupling.", "The sums count the calculated bands' states within 1.2 eV of the band edges, with BoltzTraP2's limit on the Fermi function's argument (fd._FD_XMAX) set to 60. For the second set, our script finds the mean squared velocity at each energy in bins of 0.005 meV, on up to eight randomly shifted k-meshes.", "BoltzTraP2 interpolated the bands from 294 k-points that symmetry leaves distinct, and misses further points near the edges by about 1 meV. The crystal's lattice planes lie up to 13.1 Å apart, so each k-point near a band edge was put on a line of 12 across the zone, at right angles to those planes. As a check, the sums were repeated with lines of half as many, and with a Fourier series that is smoother from one line to the next, each time with other random shifts. That changes the given tables of Seebeck coefficients and conductivities by 2% or less, with a coefficient's size taken as at least 86 μV/K and at most 500. Any that it changes by over 5%, or doesn't give, is null, as is an axis's coefficient wherever its conductivity is. So is any mass or power factor that rests on one, or itself changes by over 10%, or whose best doping isn't settled.", "The undoped values hang on the gap, and the coefficient above all on the assumption that electrons and holes have the same relaxation time. At 600 and 900 K the two sets disagree even in its sign, so the bands alone don't settle it. At 600 and 900 K they hold only for a perfect crystal, since a real one's defects can outnumber so few carriers. At 300 K so few carriers cross the gap that they aren't given.", "The values without an axis are for grains of all orientations side by side. It can conduct under 5% as well along c as it does at best, so the coefficient there is of little use, and a few carriers of the other sign can set it.", "The remaining notes are on the crystal's structure and ground state.", "At its size, the gap in r²SCAN+rVV10 is typically 20 to 40% too narrow, by our tests, and can be under half the real one."]}, "run_times": {"this_property": ["r²SCAN single point, 2 runs (6 atoms): 7 s (98 k-points) and 10 s (363 k-points) on 4 vCPUs (AMD EPYC).", "r²SCAN single point with band energies, 2 runs (6 atoms, 98 k-points): 7 s (bands at 70 k-points) and 16 s (bands at 18 k-points) on 4 vCPUs.", "r²SCAN+SOC single point with band energies, 3 runs (6 atoms, 98 k-points): from 19 s (bands at 10 k-points) to 28 s (bands at 32 k-points) on 4 vCPUs (AMD EPYC), summing to 72 s.", "r²SCAN+SOC single point with band energies, 3 runs (6 atoms, 98 k-points): from 20 s (bands at 102 k-points) to 21 s (bands at 87 k-points) on 16 vCPUs, summing to 61 s.", "Gaussian-process model of a hybrid's correction to the bands, 3 runs: 1 to 2 s each on 4 vCPUs (AMD EPYC), summing to 5 s.", "HSE06+SOC single point with band energies, 2 runs (6 atoms, 50 k-points, light settings): 91 s (bands at 12 k-points) and 93 s (bands at 18 k-points) on 16 vCPUs (AMD EPYC).", "BoltzTraP2, band interpolation and Boltzmann transport, 3 runs (6 atoms, 14 bands): from 25 s to 28 s (both of those: 294 irreducible k-points) on 4 vCPUs (AMD EPYC), summing to 80 s.", "Together these used 78 vCPU-minutes."]}}